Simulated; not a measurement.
{"formula": "PuBO3", "space_group": "P2_1/m", "property": "magnetic ground state among collinear orders", "method": {"name": "r²SCAN+U (U = 1 eV on Pu)", "program": "dft", "known_error": "Our tests don't give its error for the magnetic order of a compound of Np or Pu, and it can choose the wrong order, or give one to a crystal that really has none."}, "notes": ["The moments are spins alone, and a site's is that within a sphere whose radius is about 0.4 of its atom's shortest bond.", "The values with spin–orbit coupling rest on a further run, with no atom moved and the spins started along c. All the others leave it out. A small change in an actinide's spin doesn't show that the coupling matters little.", "The moments on plutonium are the spins alone, without the orbital moment, which opposes the spin and is usually as large or larger. The real moments on plutonium, and their order, may be quite different, or they may vanish. With five 5f electrons plutonium's real moment is about 1 μB at most, and with six it is zero, so a larger spin here doesn't mean a larger real moment.", "With spin–orbit coupling a gap in r²SCAN+U is usually too narrow, so it needn't be nearer the real one than the gap without."], "caution": "Some of these results are doubtful; see the notes after them.", "structure": {"cell": {"a": 4.096, "b": 5.019, "c": 6.208, "beta": 106.83}, "sites": [["Pu", "2e", 0.1257, 0.25, 0.2741], ["B", "2e", 0.4991, 0.25, 0.7575], ["O", "2e", 0.8323, 0.25, 0.8874], ["O", "4f", 0.3444, 0.0136, 0.6755]], "relaxed_in": "r²SCAN+U (U = 1 eV on Pu)", "starting_structure": "a calculated one, made by putting other elements into a structure from the Materials Project or the Crystallography Open Database and relaxing it with the learned potential PET-OMat"}, "values": {"magnetic_order": "antiferromagnetic", "kind_of_order_is_decided_in_this_method": false, "net_moment_μB_per_formula_unit": 0.0, "site_moments_μB": {"Pu": [4.45, -4.45]}, "with_spin_orbit": {"sizes_of_spin_moments_μB": {"Pu": 4.29}}, "without_it_on_the_same_k_points": {"sizes_of_spin_moments_μB": {"Pu": 4.45}}, "list_of_orders": [{"order": "spins opposed in 1/3 of the Pu–Pu pairs at 4.11 Å, none at 5.02 Å and all at 6.21 Å", "energy_meV_per_magnetic_atom": -0.5}, {"order": "the ground state's order (spins opposed in 2/3 of the Pu–Pu pairs at 4.11 Å, none at 5.02 Å and none at 6.21 Å)", "energy_meV_per_magnetic_atom": -0.4}, {"order": "spins opposed in 1/3 of the Pu–Pu pairs at 4.11 Å, all at 5.02 Å and none at 6.21 Å", "energy_meV_per_magnetic_atom": 0.0}, {"order": "parallel spins", "energy_meV_per_magnetic_atom": 0}, {"order": "spins opposed in all of the Pu–Pu pairs at 4.11 Å, none at 5.02 Å and none at 6.21 Å", "energy_meV_per_magnetic_atom": 0.4}]}, "ground_state": {"method": "r²SCAN+U", "program": "dft", "energy_above_hull_meV_per_atom": 29}, "notes_on_the_results": {"notes": ["By their coarse meshes of k-points, the list's energies can be several meV off.", "The lowest orders that were compared lie within 1 meV per magnetic atom of each other, so in this method the crystal would order only below about 10 K, if at all, unless other pairs of spins couple more strongly.", "The crystal lies 29 meV per atom above another structure of this formula, one from OQMD in space group Cmcm.", "The magnetic order is undecided, since the lowest states are too close to rank with confidence. One of them has a net moment of 5.0 μB per formula unit, and the values are for another. Spins are opposed in 2/3 of the Pu–Pu pairs at 4.11 Å and in all at 4.31 Å. The spins form alternating (001) layers, 2.7 to 3.3 Å apart.", "This is the lowest state found from 13 collinear starts. The list's distances and energies, per Pu, are from rougher runs with fewer k-points, on the structure relaxed from parallel spins. With the full k-points, and relaxed only where that promised a gain, this state lies 0.5 meV per Pu below parallel spins. Relaxing this order promised next to no gain, so its structure is the one to which the parallel start relaxed. The gap depends on the order: in r²SCAN+U and on the same k-points, another state, with a net moment of 5.0 μB per formula unit, has a gap that is 0.19 eV narrower. The list leaves out further states, from +0.1 up.", "The electrons with a U may settle in several states, and this is the lowest that a search found in this cell."]}}